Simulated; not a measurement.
{"formula": "ZrAgZn", "space_group": "P6_3/mmc", "property": "orbital make-up of the electronic states", "method": {"name": "r²SCAN, with Löwdin's projections of the states", "program": "our DFT code", "known_error": "In our tests on 61 crystals, our DFT code and VASP agreed within 0.05 eV on a centre and 1 point on a share nine times in ten, but another choice of orbitals often changes a share by 10 to 60% of itself, and typically moves a centre by 0.1 eV, or by 0.3 for an early metal's d and 0.7 for a metal's p."}, "notes": ["Our DFT code projects the states on free atoms' orbitals, made orthogonal by Löwdin's method, and our own script averages over energy, so counts and shares are approximate.", "A shell's centre is the mean energy of the middle 80% of its filled states, over all its element's atoms, and its marks are the means around their 10% and 90% points. Its count includes its share of the bonds, so a formally empty shell has one too.", "In our tests against measurement (in arXiv:1505.05245 and arXiv:2007.11150), r²SCAN put the d states of Zn and Cd 1.6 to 3.2 eV too high.", "Energies are from the Fermi level, and states are counted down to −12 eV, or −17 for Zr 4d and Zn 3d. A shell may have gaps between its marks, so its centre is a mean and needn't be a level. Weight in a distant band can pull a mark far out, and the centre too.", "Densities of states are of both spins, and are converged to about 5%, except beside narrow peaks and in dips. Those at the Fermi level are averaged over about 0.1 eV, so beside a steep edge they take in its tail.", "The rest of the states lies in shells that aren't named, such as most elements' outer s, or in no orbital, as between the atoms. Most metals' empty p shells aren't projected on, so their neighbours' counts and shares take in part of that weight."], "values": {"filled_shells": {"Zr 4d": {"electrons_per_atom": 3.5, "centre_eV": -1.95, "lower_mark_eV": -5.7, "upper_mark_eV": -0.4}, "Ag 4d": {"electrons_per_atom": 9.7, "centre_eV": -5.52, "lower_mark_eV": -6.6, "upper_mark_eV": -4.7}, "Zn 3d": {"electrons_per_atom": 9.9, "centre_eV": -7.56, "lower_mark_eV": -7.7, "upper_mark_eV": -7.0}}, "states_at_the_fermi_level_per_eV_per_atom": 0.46, "mean_states_per_eV_per_atom_in_ranges_from_the_fermi_level": {"−1.5 to 0 eV": 0.6, "−0.3 to 0 eV": 0.51, "0 to 0.3 eV": 0.44, "0 to 1.5 eV": 0.66}, "shares_at_the_fermi_level_percent": {"Zr 4d": 61, "Ag 4d": 4, "Zn 3d": 1, "the rest": 35}, "states_at_the_fermi_level_per_eV_per_atom_of_its_element": {"Zr 4d": 0.84, "Ag 4d": 0.056, "Zn 3d": 0.01}}, "structure": {"cell": {"a": 4.622, "c": 5.715}, "sites": [["Zr", "2a", 0, 0, 0], ["Ag", "2c", "1/3", "2/3", 0.25], ["Zn", "2d", "1/3", "2/3", 0.75]], "relaxed_in": "r²SCAN", "starting_structure": "a calculated one from the Alexandria database"}, "ground_state": {"method": "r²SCAN", "program": "our DFT code", "energy_above_hull_meV_per_atom": 41, "magnetic_order": "none"}, "notes_on_the_results": {"notes": ["Within 1.5 eV of the Fermi level the density of states, per eV and atom and averaged over about 0.1 eV, is highest (0.99) at +1.25 eV. Within 1.5 eV of the Fermi level it is lowest (0.36) at −0.40 eV."]}, "run_times": {"this_property": ["Our DFT code, r²SCAN single point with density of states (6 atoms, 486 k-points, 3,072-point k-mesh for the density of states): 23 s on 4 vCPUs (AMD EPYC)."]}}